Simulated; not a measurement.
{"formula": "La5Au4In", "space_group": "P4/mmm", "property": "relaxed structure and formation energy", "method": {"name": "r²SCAN", "program": "our DFT code", "known_error": "On alloys and other crystals with few anions or none in our tests, it missed measured formation enthalpies by 0.05 eV per atom and volumes by 1.5% on average. Its competing phases and elements may have used any of our builds. Put on one zero, their energies agreed within 0.13 meV per atom in nine of ten, but about one magnetic run in fifty ended in another state."}, "notes": ["A learned potential took the relaxation's first steps, and DFT finished it. No distortion of lower symmetry was looked for, except any that an order of spins or orbitals brings, so the crystal may be unstable against one.", "The values with spin–orbit coupling rest on a further run, with no atom moved. All the others leave it out. In our tests on six compounds, our DFT code and VASP differed by 0.01 eV per atom on average in the coupling's effect on the formation energy.", "The hull is built from a list of measured and predicted phases of these elements, in the same method. Most of those were relaxed by a learned potential and then loosely by DFT, which in a few left the potential's cell as it was.", "In our tests the cohesive energies of 22 transition metals missed by 0.4 eV per atom on average, and a compound carries its elements' errors in proportion.", "The states at the Fermi level are averaged over about 0.1 eV.", "A label such as La1 counts that element's sites, in the structure's order.", "The formation energy is relative to double hcp La, fcc Au and tetragonal In.", "Our list of phases has no other structure of this formula, so none was compared."], "structure": {"cell": {"a": 3.773, "c": 19.401}, "sites": [["La", "1a", 0, 0, 0], ["La", "2g", 0, 0, 0.1951], ["La", "2g", 0, 0, 0.3887], ["Au", "2h", 0.5, 0.5, 0.097], ["Au", "2h", 0.5, 0.5, 0.2903], ["In", "1d", 0.5, 0.5, 0.5]], "relaxed_in": "r²SCAN", "before_relaxation": {"source": "a calculated one from the Alexandria database", "space_group": "P4/mmm", "cell": {"a": 3.782, "c": 19.406}, "sites": [["La", "1a", 0, 0, 0], ["La", "2g", 0, 0, 0.1951], ["La", "2g", 0, 0, 0.3889], ["Au", "2h", 0.5, 0.5, 0.0971], ["Au", "2h", 0.5, 0.5, 0.2925], ["In", "1d", 0.5, 0.5, 0.5]]}}, "values": {"formation_energy_eV_per_atom": -0.796, "energy_above_hull_meV_per_atom": 56, "cohesive_energy_eV_per_atom": 4.37, "band_gap_eV": 0.0, "states_at_fermi_level_per_eV_per_atom": 0.72, "unenhanced_sommerfeld_coefficient_mJ_per_K2_per_mol_of_atoms": 1.69, "density_g_per_cm3": 9.6, "volume_Å3_per_atom": 27.62, "magnetic_order": "none", "formation_energy_with_spin_orbit_eV_per_atom": -0.81, "band_gap_with_spin_orbit_eV": 0.0, "states_at_fermi_level_with_spin_orbit_per_eV_per_atom": 0.7, "dimensions_of_bonding": 3, "is_polar": false, "nearest_neighbours_Å": {"La–Au": 3.25, "La–In": 3.43}, "neighbours": {"La1": "8 Au at 3.26 Å and 6 La (4 at 3.77 and 2 at 3.79 Å)", "La2": "8 Au (4 at 3.25 and 4 at 3.28 Å) and 6 La (1 at 3.76, 4 at 3.77 and 1 at 3.79 Å)", "La3": "4 Au at 3.28 Å, 4 In at 3.43 Å and 5 La (1 at 3.76 and 4 at 3.77 Å)", "Au1": "8 La (4 at 3.26 and 4 at 3.28 Å)", "Au2": "8 La (4 at 3.25 and 4 at 3.28 Å)", "In": "8 La at 3.43 Å"}, "shortest_distances_of_other_pairs_Å": {"Au–Au": 3.75, "In–In": 3.77}, "lowest_mixture_of_other_formulas": [{"formula": "LaAu", "space_group": "Cmcm", "share_of_atoms": 0.8, "formation_energy_eV_per_atom": -0.9, "structure_is_from": "the Materials Project"}, {"formula": "LaIn", "space_group": "I4/mmm", "share_of_atoms": 0.2, "formation_energy_eV_per_atom": -0.66, "structure_is_from": "our own calculations"}], "energy_above_that_mixture_meV_per_atom": 56}, "notes_on_the_results": {"notes": ["No lower state came from starting with parallel or opposed spins."]}, "run_times": {"relaxation_and_ground_state": ["The learned potential PET-MAD, first guess at the structure, which DFT may not use (10 atoms): 12 s on 4 vCPUs (AMD EPYC).", "Our DFT code, r²SCAN single point, 10 runs (10 atoms): from 9 s (162 k-points, light settings) to 29 s (128 k-points, spin-polarised, light settings) on 4 vCPUs (AMD EPYC), summing to 3.4 min.", "Our DFT code, r²SCAN single point, 4 runs (20 atoms, spin-polarised, light settings): from 16 s (64 k-points) to 30 s (98 k-points) on 16 vCPUs (AMD EPYC), summing to 81 s.", "Our DFT code, r²SCAN relaxation (10 atoms, 144 k-points, 4 steps): 12 s on 16 vCPUs (AMD EPYC).", "Our DFT code, r²SCAN single point with band energies (10 atoms, 162 k-points, bands at 111 k-points): 17 s on 16 vCPUs (AMD EPYC).", "Our DFT code, r²SCAN single point with density of states (10 atoms, 98 k-points, 784-point k-mesh for the density of states): 13 s on 16 vCPUs (AMD EPYC).", "Our DFT code, r²SCAN+SOC single point with density of states (10 atoms, 98 k-points, 784-point k-mesh for the density of states): 38 s on 16 vCPUs (AMD EPYC).", "Together these used 57 vCPU-minutes."]}}